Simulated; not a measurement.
{"formula": "LaCo5P3", "space_group": "Cmcm", "property": "magnetocrystalline anisotropy and orbital moments", "method": {"name": "r²SCAN with spin–orbit coupling, in the projected form, by second variation, summed by tetrahedra, without the spins' canting", "program": "dft", "known_error": "On 20 ferromagnetic metals in our tests, given their measured structures and orders, it had the measured easy direction for 16 and the anisotropy constant within a factor of two for 10, but another order can reverse its sign. r²SCAN has no unique form for spins that can tilt. On 60 random magnets with small cells, in the DFT code but with smearing, older PAW data and coarser k-meshes, the spin–orbit part in its multicollinear form, which we trust less, differed from the projected form's by a median of 21%, and had the other sign for 6."}, "notes": ["The anisotropy field is 2K/M, the magnetic hardness is √(K/μ₀M²), and the bound on the energy product is for a coercivity as large as that field.", "The anisotropy is for 0 K, and includes the dipolar energy. We haven't tested the orbital moments against measurements.", "An element's sites are numbered as they come in the structure.", "The remaining notes are on the crystal's structure and ground state.", "r²SCAN can give a metal moments that are too large, or that the real one lacks, and can choose the wrong order."], "caution": "Some of these results are doubtful; see the notes after them.", "values": {"anisotropy_constant_MJ_per_m3": 0.016, "anisotropy_energy_meV_per_magnetic_atom": 0.0023, "easy_axis": "a", "hard_axis": "c", "direction_is_clear_of_the_k_point_error": true, "anisotropy_field_T": 0.12, "magnetic_hardness_parameter": 0.43, "bound_on_the_energy_product_kJ_per_m3": 20, "spin_magnetisation_T": 0.33, "orbital_moments_μB": {"spins along a": {"La": -0.007, "Co1": 0.019, "Co2": 0.012, "Co3": 0.033}, "spins along b": {"La": -0.007, "Co1": 0.025, "Co2": 0.025, "Co3": 0.033}}}, "structure": {"cell": {"a": 3.623, "b": 11.489, "c": 11.32}, "sites": [["La", "4c", 0, 0.1638, 0.25], ["Co", "4a", 0, 0, 0], ["Co", "8f", 0, 0.1968, 0.5671], ["Co", "8f", 0, 0.45, 0.1479], ["P", "4c", 0, 0.8826, 0.25], ["P", "8f", 0, 0.3817, 0.535]], "relaxed_in": "r²SCAN", "starting_structure": "a calculated one from the Materials Project"}, "ground_state": {"method": "r²SCAN", "program": "dft", "energy_above_hull_meV_per_atom": 0, "magnetic_order": "ferromagnetic"}, "notes_on_the_results": {"notes": ["Spin–orbit coupling is added to the collinear state by second variation. In r²SCAN the spin moments within atomic spheres are La −0.07, Co1 0.53, Co2 0.69, Co3 0.94 μB.", "The easiest direction is a. Spins along b cost 0.0023 meV per magnetic atom more, and along c, the hardest, 0.1021. The barrier between the first two is K = 0.016 MJ/m³, to within about 0.002 from the k-points and how they are summed.", "In meV per magnetic atom, the energy along b less that along a is made of +0.0004 from spin–orbit coupling in second variation with smearing, +0.0001 from removing the smearing and +0.0018 from the dipolar fields between the atoms (without a sample's shape). Half the change in each element's spin–orbit energy is La +0.0052, Co −0.0056, P +0.0004. That splits what two elements cause together equally between them, and would add up to the first part if second order were exact.", "Orbital moments are means over a site's atoms, projected on orthogonalised (Löwdin) atomic orbitals, in second variation, and positive where parallel to the atom's spin.", "The elements' parts nearly cancel, so second variation may be far off a self-consistent result.", "The dipolar part is summed over the spin density of the run without spin–orbit coupling. It leaves out each atom's field on itself, taking an atom to be all the points that lie nearest to it. With touching spheres as the atoms, it would be +0.0019 meV per magnetic atom, in place of +0.0018.", "In its projected form, r²SCAN sees the spin density only along the direction that is being tested, so a tilt of the spins away from that direction has no exchange field. Symmetry lets the spins cant when they lie along some of these directions. The projected form leaves out the energy of that canting, which can exceed the whole anisotropy, and reverse its sign.", "The finest k-mesh has 1,536 points. The directions' energies are summed on it by tetrahedra, which have no smearing but converge more slowly with the k-mesh. The density, the spin and orbital moments and the elements' shares have a Gaussian smearing of 0.1 eV. The PAW data and the cutoff, of 561 eV, are the defaults of the DFT code.", "The remaining notes are on the crystal's structure and ground state.", "Learned potentials relaxed some other structures of this formula and put them higher, and DFT didn't calculate them, so one may still be lower."]}, "run_times": {"this_property": ["r²SCAN single point (18 atoms, 192 k-points, spin-polarised): 81 s on 8 vCPUs (Intel Xeon).", "NumPy and SciPy, dipolar sum over the spin density: 17 s on 8 vCPUs (Intel Xeon).", "r²SCAN single point with force-theorem magnetic anisotropy, continued from the converged state, 2 runs (18 atoms, 192 k-points, spin-polarised): 2.7 min and 12 min (1,536-point k-mesh for the non-self-consistent bands) on 8 vCPUs (Intel Xeon).", "Together these used 2.1 vCPU-hours."]}}